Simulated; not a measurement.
{"material": "Pb(111) on ZrN(001) (rock salt structure)", "family": "metal films on conducting carbides and nitrides", "design": {"metal": "Pb(111)", "substrate": "ZrN(001)"}, "interface": "Pb(111) on ZrN(001) (rock salt structure)", "metal_structure": "fcc", "model": "A clean film on a clean face, at 0 K. It is strained to a common cell with at least six of its atoms to a layer, and never to a smaller one or a multiple of that, even where the two lattices match, so it usually meets the face at many different sites. The work of adhesion is the work to part them, or twice the metal's surface energy if that is less. The contact angle follows from it by the Young–Dupré equation.", "method": "r²SCAN+rVV10 with PAW, in the DFT code. The learned potential PET-MAD searched for the face's reconstruction and the film's placing, and DFT relaxed the lowest that it found, with the ceramic's lower half held and the film's outer layers rigid. There is no dipole correction. Each material's crystal, the ceramic's surface energy and the metal's were calculated once beforehand, and aren't among this design's timed runs. The crystals are from the DFT code, and a surface energy whose method isn't given above is from the DFT code.", "check_against_measurements": {"summary": "The work of adhesion was compared with published wetting, mostly read at second hand (Samsonov 1980, Xiao 1996, Nicholas 1998, Frage 2002, and others). Nearly all is of liquid drops, whose works were divided by 0.78, the median ratio of the liquids' measured tensions to the calculated surface energies. Only six pairs on these crystals were scored, too few for a verdict. Changes between Ag, Cu, Co and Ni on TiN were 0.89 J/m² off, against 1.68 for predicting none. The one change of substrate was 2.7 J/m² off, against a single doubtful angle for Co on ZrN, so the least change is supported only for a change of metal. On TiN and TiC, Ag, Cu, Co and Sn came out 0.5 to 1.2 J/m² too high. Pairs that reacted in the laboratory or were disputed were left out, though some are allowed here, such as Co on TiC. The angle was not scored, and the height is unchecked. Those six are all on the rock salt structure. Two that were found later, Cu on Mo₂C and Ag on Ti₂SnC, were missed by 0.1 and 0.2 J/m². The second was calculated to wet fully, so its value is just twice silver's surface energy. The other structures are unchecked, as are films of Sb, Bi and compounds.", "properties": {"work of adhesion": {"bar": "missed, with an error in a change of 1.30 J/m² where at most 0.45 was allowed, on 4 independent changes where 8 were needed", "least_change_taken_as_resolved": "1.5 J/m²"}}}, "caution": "Some of these results are doubtful; see the notes after them.", "work_of_adhesion_J_per_m2": null, "work_to_part_J_per_m2": 1.25, "work_to_part_before_sides_relax_J_per_m2": 1.5, "work_to_part_by_PET_MAD_J_per_m2": 0.74, "given_back_as_sides_relax_J_per_m2": {"film": 0.01, "ceramic": 0.25}, "contact_angle_degrees": null, "metal_surface_energy_J_per_m2": 0.47, "ceramic_surface_energy_mean_of_both_faces_J_per_m2": 1.92, "first_layer_above_highest_ceramic_atom_angstrom": 3.04, "first_layer_to_nearest_ceramic_atom": {"Pb–Zr": {"least_angstrom": 3.16, "mean_angstrom": 3.22, "film_atoms": 11, "film_atoms_near_the_least": 11, "near_means_within_angstrom": 0.35}, "Pb–N": {"least_angstrom": 3.44, "mean_angstrom": 3.63, "film_atoms": 11, "film_atoms_near_the_least": 8, "near_means_within_angstrom": 0.35}}, "in_the_top_angstrom_of_a_cell_of_the_bare_face": "1 N and 1 Zr", "area_angstrom2": 125.7, "film_principal_strains": [0.0669, 0.0079], "angle_as_laid_between_film_shortest_in_plane_bond_and_face_shortest_repeat_degrees": 0.0, "k_mesh": [4, 2, 1], "structure_relaxed_by_PET_MAD": {"cell_angstrom": [[-6.473, 0.0, 0.0], [-3.237, -19.419, 0.0], [0.0, 0.0, 29.522]], "elements": ["Zr", "Zr", "Zr", "Zr", "Zr", "Zr", "Zr", "Zr", "Zr", "Zr", "Zr", "Zr", "N", "N", "N", "N", "N", "N", "N", "N", "N", "N", "N", "N", "Zr", "Zr", "Zr", "Zr", "Zr", "Zr", "Zr", "Zr", "Zr", "Zr", "Zr", "Zr", "N", "N", "N", "N", "N", "N", "N", "N", "N", "N", "N", "N", "Zr", "Zr", "Zr", "Zr", "Zr", "Zr", "Zr", "Zr", "Zr", "Zr", "Zr", "Zr", "N", "N", "N", "N", "N", "N", "N", "N", "N", "N", "N", "N", "Zr", "Zr", "Zr", "Zr", "Zr", "Zr", "Zr", "Zr", "Zr", "Zr", "Zr", "Zr", "N", "N", "N", "N", "N", "N", "N", "N", "N", "N", "N", "N", "Pb", "Pb", "Pb", "Pb", "Pb", "Pb", "Pb", "Pb", "Pb", "Pb", "Pb", "Pb", "Pb", "Pb", "Pb", "Pb", "Pb", "Pb", "Pb", "Pb", "Pb", "Pb", "Pb", "Pb", "Pb", "Pb", "Pb", "Pb", "Pb", "Pb", "Pb", "Pb", "Pb", "Pb", "Pb", "Pb", "Pb", "Pb", "Pb", "Pb", "Pb", "Pb", "Pb", "Pb"], "positions_angstrom": [[-4.855, -14.565, 5.649], [-4.855, -11.328, 5.649], [-4.855, -8.092, 5.649], [-4.855, -4.855, 5.649], [-4.855, -1.618, 5.649], [-8.092, -14.565, 5.649], [-8.092, -11.328, 5.649], [-1.618, -8.092, 5.649], [-1.618, -4.855, 5.649], [-1.618, -1.618, 5.649], [-4.855, -17.801, 5.649], [-8.092, -17.801, 5.649], [-6.473, -12.947, 5.5], [-6.473, -9.71, 5.5], [-6.473, -6.474, 5.5], [-6.473, -3.237, 5.5], [-6.473, -0.0, 5.5], [-3.236, -12.947, 5.5], [-3.236, -9.71, 5.5], [-3.236, -6.474, 5.5], [-3.236, -3.237, 5.5], [-3.236, -0.0, 5.5], [-6.473, -16.183, 5.5], [-3.236, -16.183, 5.5], [-6.473, -16.183, 7.828], [-6.473, -12.946, 7.828], [-6.473, -9.71, 7.828], [-6.473, -6.473, 7.828], [-6.473, -3.236, 7.828], [-3.236, -16.183, 7.828], [-3.236, -12.946, 7.828], [-3.236, -9.71, 7.828], [-3.236, -6.473, 7.828], [-3.236, -3.236, 7.828], [-3.236, 0.0, 7.828], [0.0, 0.0, 7.828], [-4.855, -14.564, 7.828], [-4.855, -11.328, 7.828], [-4.855, -8.091, 7.828], [-4.855, -4.855, 7.828], [-4.855, -1.618, 7.828], [-8.091, -14.564, 7.828], [-8.091, -11.328, 7.828], [-1.618, -8.091, 7.828], [-1.618, -4.855, 7.828], [-1.618, -1.618, 7.828], [-4.855, -17.801, 7.828], [-8.091, -17.801, 7.828], [-4.857, -14.563, 10.105], [-4.858, -11.327, 10.105], [-4.857, -8.09, 10.104], [-4.856, -4.854, 10.105], [-4.854, -1.618, 10.104], [-8.087, -14.563, 10.104], [-8.087, -11.327, 10.104], [-1.614, -8.09, 10.104], [-1.616, -4.854, 10.104], [-1.618, -1.617, 10.104], [-4.856, -17.8, 10.104], [-8.089, -17.8, 10.105], [-6.469, -12.945, 10.232], [-6.469, -9.709, 10.231], [-6.469, -6.473, 10.227], [-6.469, -3.236, 10.222], [0.004, 0.0, 10.216], [-3.232, -12.945, 10.209], [-3.232, -9.708, 10.21], [-3.232, -6.472, 10.213], [-3.232, -3.236, 10.22], [-3.233, 0.001, 10.225], [-6.469, -16.182, 10.23], [-3.232, -16.182, 10.211], [-6.469, -16.191, 12.441], [-6.468, -12.947, 12.446], [-6.468, -9.702, 12.444], [-6.469, -6.461, 12.438], [-6.469, -3.222, 12.43], [-3.233, -16.176, 12.413], [-3.232, -12.945, 12.41], [-3.232, -9.712, 12.41], [-3.233, -6.482, 12.416], [-3.232, -3.251, 12.426], [-3.233, -0.012, 12.434], [0.004, 0.012, 12.42], [-4.842, -14.563, 12.377], [-4.84, -11.328, 12.375], [-4.843, -8.092, 12.377], [-4.847, -4.855, 12.378], [-4.852, -1.619, 12.378], [-8.096, -14.563, 12.38], [-8.098, -11.327, 12.378], [-1.621, -8.091, 12.38], [-1.617, -4.855, 12.379], [-1.613, -1.617, 12.379], [-4.845, -17.799, 12.378], [-8.093, -17.8, 12.38], [-3.253, -5.948, 15.601], [-6.469, -4.171, 15.562], [-3.245, -2.416, 15.575], [-3.291, -9.474, 15.624], [-6.482, -7.699, 15.543], [-3.288, -13.006, 15.63], [-6.49, -11.246, 15.519], [-9.737, -16.532, 15.616], [-6.487, -14.774, 15.529], [-9.703, -20.058, 15.591], [-6.475, -18.309, 15.553], [-5.23, -5.947, 18.252], [-1.984, -4.215, 18.21], [-5.226, -2.409, 18.228], [-5.239, -9.492, 18.276], [-1.982, -7.739, 18.197], [-5.237, -13.027, 18.279], [-8.45, -11.253, 18.179], [-5.232, -16.564, 18.266], [-8.452, -14.768, 18.188], [-5.225, -20.104, 18.235], [-8.457, -18.29, 18.206], [-7.213, -5.949, 21.162], [-3.976, -4.183, 21.162], [-0.74, -2.418, 21.162], [-7.213, -9.48, 21.162], [-3.976, -7.714, 21.162], [-7.213, -13.01, 21.162], [-3.976, -11.245, 21.162], [-7.213, -16.541, 21.162], [-3.976, -14.776, 21.162], [-7.213, -20.072, 21.162], [-3.976, -18.306, 21.162], [-2.897, -5.949, 24.022], [-6.134, -4.183, 24.022], [-2.897, -2.418, 24.022], [-2.897, -9.48, 24.022], [-6.134, -7.714, 24.022], [-2.897, -13.01, 24.022], [-6.134, -11.245, 24.022], [-9.37, -16.541, 24.022], [-6.134, -14.776, 24.022], [-9.37, -20.072, 24.022], [-6.134, -18.306, 24.022]]}, "structure_relaxed_by_DFT": {"cell_angstrom": [[-6.473, 0.0, 0.0], [-3.237, -19.419, 0.0], [0.0, 0.0, 29.522]], "elements": ["Zr", "Zr", "Zr", "Zr", "Zr", "Zr", "Zr", "Zr", "Zr", "Zr", "Zr", "Zr", "N", "N", "N", "N", "N", "N", "N", "N", "N", "N", "N", "N", "Zr", "Zr", "Zr", "Zr", "Zr", "Zr", "Zr", "Zr", "Zr", "Zr", "Zr", "Zr", "N", "N", "N", "N", "N", "N", "N", "N", "N", "N", "N", "N", "Zr", "Zr", "Zr", "Zr", "Zr", "Zr", "Zr", "Zr", "Zr", "Zr", "Zr", "Zr", "N", "N", "N", "N", "N", "N", "N", "N", "N", "N", "N", "N", "Zr", "Zr", "Zr", "Zr", "Zr", "Zr", "Zr", "Zr", "Zr", "Zr", "Zr", "Zr", "N", "N", "N", "N", "N", "N", "N", "N", "N", "N", "N", "N", "Pb", "Pb", "Pb", "Pb", "Pb", "Pb", "Pb", "Pb", "Pb", "Pb", "Pb", "Pb", "Pb", "Pb", "Pb", "Pb", "Pb", "Pb", "Pb", "Pb", "Pb", "Pb", "Pb", "Pb", "Pb", "Pb", "Pb", "Pb", "Pb", "Pb", "Pb", "Pb", "Pb", "Pb", "Pb", "Pb", "Pb", "Pb", "Pb", "Pb", "Pb", "Pb", "Pb", "Pb"], "positions_angstrom": [[-4.855, -14.565, 5.649], [-4.855, -11.328, 5.649], [-4.855, -8.092, 5.649], [-4.855, -4.855, 5.649], [-4.855, -1.618, 5.649], [-8.092, -14.565, 5.649], [-8.092, -11.328, 5.649], [-1.618, -8.092, 5.649], [-1.618, -4.855, 5.649], [-1.618, -1.618, 5.649], [-4.855, -17.801, 5.649], [-8.092, -17.801, 5.649], [-6.473, -12.947, 5.5], [-6.473, -9.71, 5.5], [-6.473, -6.474, 5.5], [-6.473, -3.237, 5.5], [-6.473, -0.0, 5.5], [-3.236, -12.947, 5.5], [-3.236, -9.71, 5.5], [-3.236, -6.474, 5.5], [-3.236, -3.237, 5.5], [-3.236, -0.0, 5.5], [-6.473, -16.183, 5.5], [-3.236, -16.183, 5.5], [-6.473, -16.183, 7.828], [-6.473, -12.946, 7.828], [-6.473, -9.71, 7.828], [-6.473, -6.473, 7.828], [-6.473, -3.236, 7.828], [-3.236, -16.183, 7.828], [-3.236, -12.946, 7.828], [-3.236, -9.71, 7.828], [-3.236, -6.473, 7.828], [-3.236, -3.236, 7.828], [-3.236, 0.0, 7.828], [0.0, 0.0, 7.828], [-4.855, -14.564, 7.828], [-4.855, -11.328, 7.828], [-4.855, -8.091, 7.828], [-4.855, -4.855, 7.828], [-4.855, -1.618, 7.828], [-8.091, -14.564, 7.828], [-8.091, -11.328, 7.828], [-1.618, -8.091, 7.828], [-1.618, -4.855, 7.828], [-1.618, -1.618, 7.828], [-4.855, -17.801, 7.828], [-8.091, -17.801, 7.828], [-4.864, -14.564, 10.102], [-4.864, -11.328, 10.103], [-4.862, -8.092, 10.102], [-4.86, -4.856, 10.101], [-4.857, -1.619, 10.101], [-8.088, -14.564, 10.102], [-8.088, -11.328, 10.102], [-1.616, -8.091, 10.102], [-1.619, -4.854, 10.101], [-1.623, -1.617, 10.101], [-4.862, -17.8, 10.102], [-8.09, -17.801, 10.102], [-6.475, -12.946, 10.212], [-6.475, -9.709, 10.21], [-6.476, -6.472, 10.205], [-6.476, -3.236, 10.197], [-0.003, 0.001, 10.19], [-3.24, -12.946, 10.183], [-3.24, -9.71, 10.184], [-3.24, -6.474, 10.188], [-3.24, -3.238, 10.196], [-3.24, -0.0, 10.204], [-6.476, -16.183, 10.21], [-3.24, -16.182, 10.185], [-6.479, -16.195, 12.449], [-6.478, -12.948, 12.455], [-6.478, -9.699, 12.452], [-6.478, -6.455, 12.44], [-6.478, -3.216, 12.425], [-3.239, -16.172, 12.403], [-3.237, -12.945, 12.4], [-3.238, -9.718, 12.402], [-3.239, -6.488, 12.41], [-3.241, -3.256, 12.422], [-3.242, -0.019, 12.437], [-0.004, 0.018, 12.412], [-4.844, -14.563, 12.342], [-4.843, -11.329, 12.342], [-4.846, -8.094, 12.342], [-4.853, -4.858, 12.343], [-4.861, -1.62, 12.344], [-8.106, -14.565, 12.347], [-8.107, -11.328, 12.348], [-1.631, -8.091, 12.348], [-1.626, -4.853, 12.346], [-1.619, -1.615, 12.344], [-4.849, -17.798, 12.343], [-8.103, -17.802, 12.346], [-3.18, -5.947, 15.534], [-6.351, -4.149, 15.487], [-3.145, -2.406, 15.499], [-3.206, -9.471, 15.554], [-6.341, -7.684, 15.453], [-3.208, -12.985, 15.56], [-6.343, -11.211, 15.432], [-9.652, -16.502, 15.549], [-6.347, -14.738, 15.435], [-9.614, -20.029, 15.523], [-6.358, -18.276, 15.46], [-5.252, -5.976, 18.156], [-1.983, -4.197, 18.099], [-5.235, -2.443, 18.124], [-5.257, -9.509, 18.178], [-1.959, -7.727, 18.073], [-5.258, -13.044, 18.181], [-8.418, -11.258, 18.06], [-5.256, -16.572, 18.163], [-8.423, -14.791, 18.068], [-5.245, -20.093, 18.132], [-8.445, -18.327, 18.092], [-7.217, -5.954, 20.951], [-3.981, -4.189, 20.951], [-0.744, -2.423, 20.951], [-7.217, -9.485, 20.951], [-3.981, -7.719, 20.951], [-7.217, -13.016, 20.951], [-3.981, -11.25, 20.951], [-7.217, -16.546, 20.951], [-3.981, -14.781, 20.951], [-7.217, -20.077, 20.951], [-3.981, -18.312, 20.951], [-2.902, -5.954, 23.811], [-6.139, -4.189, 23.811], [-2.902, -2.423, 23.811], [-2.902, -9.485, 23.811], [-6.139, -7.72, 23.811], [-2.902, -13.016, 23.811], [-6.139, -11.25, 23.811], [-9.375, -16.546, 23.811], [-6.139, -14.781, 23.811], [-9.375, -20.077, 23.811], [-6.139, -18.312, 23.811]]}, "notes_on_the_results": {"warnings": ["To fit the cell, the film's area is changed by over 5%, and the work to part is that strained film's."], "why_null": "Values of work_of_adhesion_J_per_m2 and contact_angle_degrees that aren't known to be sound are left out."}, "run_times": ["search of a film's placings with PET-MAD (140 atoms): 98 s on 16 vCPUs (AMD EPYC).", "r²SCAN+rVV10 relaxation of a slab, 5 runs (44 to 140 atoms): 52 to 324 s each on 16 vCPUs (AMD EPYC, Intel Xeon).", "r²SCAN+rVV10 relaxation of a joined cell (140 atoms): 361 s on 16 vCPUs (AMD EPYC).", "r²SCAN+rVV10 relaxation of a bare slab, 2 runs (96 atoms): 191 to 683 s each on 16 vCPUs (AMD EPYC, Intel Xeon).", "r²SCAN+rVV10 relaxation of a bare film in the DFT code, 2 runs (44 atoms): 103 to 244 s each on 16 vCPUs (AMD EPYC, Intel Xeon)."]}